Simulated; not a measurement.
{"formula": "Hg2BeTe3", "space_group": "Cmc2_1", "property": "point defect", "of": {"defect": "interstitial H"}, "method": {"name": "DD-RSH-CAM supercell at one k-point, with the atoms held where r²SCAN+rVV10 left them after a search in PBEsol, and corrected for its size", "program": "VASP 6.6.1, with our DFT code for the band gap and the permittivities, and pydefect 0.10.1 for the correction", "known_error": "Hydrogen's levels were 0.13 eV from measured ones on average in eight semiconductors."}, "notes": ["Charges from +1 to −1 were calculated, in a supercell of 48 atoms whose images lie 10.5 Å apart. There, at one mean-value k-point, away from Γ, VASP relaxed twelve defect structures with PBEsol, and then, with r²SCAN+rVV10, the best at each charge that the defect held. A relaxation stops, often at its first step in the second functional, once it is predicted to gain under 4 meV more in the first or 8 meV in the second, and that gain is counted. One that runs out of steps may have up to 50 meV left. The size correction (after Kumagai and Oba) uses a static permittivity of 15.8 to 15.9 by axis.", "VASP then ran DD-RSH-CAM on four of the defect's structures and on the perfect cell, with the atoms held. Those are the states that were stable in r²SCAN or might become so, and the hybrid hasn't tested any other charge. The valence-band top is the perfect cell's highest level, moved by r²SCAN's step from its k-point to the true top, and the gap of 1.4 eV is DD-RSH-CAM's by our DFT code. These values leave out spin–orbit coupling, which narrows the ground state's gap by 0.25 eV. DD-RSH-CAM's share of exact exchange falls from 100% at short range to 10% at long range, which is the inverse of the crystal's electronic permittivity, and is half way between at 0.4 Å.", "Only its likeliest places were calculated, so a lower one may have been missed. Only the nearest neighbours are listed, so longer bonds may be left out.", "The remaining notes are on the crystal's structure and ground state.", "Without spin–orbit coupling, a narrow gap in r²SCAN+rVV10 of a compound of Sb, Te, Hg or Tl can be too wide as well as too narrow.", "With spin–orbit coupling a gap in r²SCAN+rVV10 is usually too narrow, so it needn't be nearer the real one than the gap without."], "structure": {"cell": {"a": 13.102, "b": 7.596, "c": 7.195}, "sites": [["Hg", "8b", 0.1584, 0.1696, 0], ["Be", "4a", 0, 0.3459, 0.494], ["Te", "4a", 0, 0.3686, 0.8377], ["Te", "8b", 0.1506, 0.1866, 0.391]], "relaxed_in": "r²SCAN+rVV10", "starting_structure": "a calculated one from the Open Quantum Materials Database"}, "values": {"host_band_gap_eV": 1.43, "stable_charges": [1, -1], "transition_levels": [{"charges": "+1/-1", "above_valence_band_eV": 0.83, "below_conduction_band_eV": 0.61}]}, "ground_state": {"method": "r²SCAN+rVV10", "program": "our DFT code", "energy_above_hull_meV_per_atom": 13, "magnetic_order": "none"}, "notes_on_the_results": {"notes": ["As the Fermi level rises through the gap, the defect's charge goes from +1 to −1. (+1/−1) lies 0.83 eV above the valence-band top and 0.61 eV below the conduction-band bottom. It takes more than one electron at once (negative U), and there the charge 0 lies 0.53 eV higher.", "Counting from the valence-band top, the study from r²SCAN+rVV10's energies, in HSE06's gap of 1.2 eV, has (+1/−1) at 0.66 eV. That puts (+1/−1) 0.56 eV below HSE06's conduction-band bottom.", "At a charge of +1, it has 1 Te at 1.70 Å, and one Hg atom has moved 0.8 Å away from it. At a charge of −1, it has 1 Be at 1.36 Å, and one Be atom has moved 1.3 Å towards it."]}, "run_times": {"this_property": ["Our DFT code, r²SCAN DFPT permittivity and Born charges with their ground state (12 atoms, 72 k-points, further k-points of its own for the field's response): 99 s on 16 vCPUs (AMD EPYC).", "Our DFT code, RPA@r²SCAN dielectric matrix at one q-point with its ground state (12 atoms, 2 k-points, 1,493 empty bands, 150 eV screening cutoff): 44 s on 16 vCPUs (AMD EPYC).", "Our DFT code, DD-RSH-CAM single point (12 atoms, 48 k-points): 4.5 min on 16 vCPUs (AMD EPYC).", "Our DFT code, DD-RSH-CAM's screened stand-in single point with band energies (12 atoms, 48 k-points, bands at 1 k-point): 4.2 min on 16 vCPUs (AMD EPYC).", "Our DFT code, r²SCAN single point, 2 runs (12 atoms): 13 s (36 k-points) and 36 s (120 k-points) on 4 vCPUs (AMD EPYC).", "Our DFT code, r²SCAN single point with band energies (12 atoms, 72 k-points, bands at 76 k-points): 22 s on 16 vCPUs (Intel Xeon).", "Our DFT code, r²SCAN single point with band energies, 2 runs (12 atoms, bands at 4 k-points): 16 s (64 k-points) and 22 s (72 k-points) on 4 vCPUs.", "Our DFT code, HSE06 single point with band energies (12 atoms, 48 k-points, bands at 1 k-point): 4.3 min on 16 vCPUs (AMD EPYC).", "Our DFT code, r²SCAN DFPT Γ-point phonons, permittivity and Born charges with their ground state (12 atoms, 72 k-points, further k-points of its own for the field's response): 1.9 min on 16 vCPUs (AMD EPYC).", "pydefect, finite-size charge corrections, 18 runs: 2 to 4 s each on 4 vCPUs, summing to 44 s.", "Its runs, timed or not, include those on the perfect crystal, and the semilocal search for the defect's structures."]}}